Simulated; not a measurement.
{"formula": "Bi3Ru3O11", "space_group": "Pn-3", "property": "orbital make-up of the electronic states", "method": {"name": "r²SCAN, with Löwdin's projections of the states", "program": "our DFT code", "known_error": "In our tests on 61 crystals, our DFT code and VASP agreed within 0.05 eV on a centre and 1 point on a share nine times in ten, but another choice of orbitals often changes a share by 10 to 60% of itself, and typically moves a centre by 0.1 eV, or by 0.3 for an early metal's d and 0.7 for a metal's p."}, "notes": ["Our DFT code projects the states on free atoms' orbitals, made orthogonal by Löwdin's method, and our own script averages over energy, so counts and shares are approximate.", "A shell's centre is the mean energy of the middle 80% of its filled states, over all its element's atoms, and its marks are the means around their 10% and 90% points. Its count includes its share of the bonds, so a formally empty shell has one too.", "What a shell has below the lowest energy that is counted, as in the 2s bands of N, O and F, is left out, so its count can be short.", "Energies are from the Fermi level, and states are counted down to −12 eV, or −17 for Bi 6s. A shell may have gaps between its marks, so its centre is a mean and needn't be a level. Weight in a distant band can pull a mark far out, and the centre too.", "Densities of states are of both spins, and are converged to about 5%, except beside narrow peaks and in dips. Those at the Fermi level are averaged over about 0.1 eV, so beside a steep edge they take in its tail.", "The rest of the states lies in shells that aren't named, such as most elements' outer s, or in no orbital, as between the atoms. Most metals' empty p shells aren't projected on, so their neighbours' counts and shares take in part of that weight.", "These states are calculated without spin–orbit coupling, which would split Bi 6p.", "The remaining notes are on the crystal's structure and ground state.", "Without a U, r²SCAN can turn an insulating oxide or halide with moments into a metal.", "The magnetic orders were compared without spin–orbit coupling, which is strong on Ru, and can change which is lowest.", "r²SCAN can give a metal moments that are too large, or that the real one lacks, and can choose the wrong order."], "caution": "The crystal's structure or ground state is in some doubt; see the notes after the results.", "values": {"filled_shells": {"Bi 6s": {"electrons_per_atom": 1.8, "centre_eV": -9.59, "lower_mark_eV": -11.4, "upper_mark_eV": -2.8}, "Bi 6p": {"electrons_per_atom": 1.3, "centre_eV": -4.99, "lower_mark_eV": -7.3, "upper_mark_eV": -2.1}, "Ru 4d": {"electrons_per_atom": 5.9, "centre_eV": -4.01, "lower_mark_eV": -7.2, "upper_mark_eV": -0.5}, "O 2p": {"electrons_per_atom": 4.9, "centre_eV": -4.28, "lower_mark_eV": -7.1, "upper_mark_eV": -1.8}}, "states_at_the_fermi_level_per_eV_per_atom": 0.21, "mean_states_per_eV_per_atom_in_ranges_from_the_fermi_level": {"−1.5 to 0 eV": 0.34, "−0.3 to 0 eV": 0.32, "0 to 0.3 eV": 0.21, "0 to 1.5 eV": 0.27}, "shares_at_the_fermi_level_percent": {"Ru 4d": 63, "O 2p": 31, "Bi 6p": 3, "Bi 6s": 1, "the rest": 2}, "states_at_the_fermi_level_per_eV_per_atom_of_its_element": {"Bi 6s": 0.011, "Bi 6p": 0.037, "Ru 4d": 0.76, "O 2p": 0.1}}, "structure": {"origin_choice": 2, "cell": {"a": 9.312}, "sites": [["Bi", "4b", 0, 0, 0], ["Bi", "8e", 0.3837, 0.3837, 0.3837], ["Ru", "12g", 0.113, 0.75, 0.25], ["O", "8e", 0.1475, 0.1475, 0.1475], ["O", "12f", 0.59, 0.25, 0.25], ["O", "24h", 0.0364, 0.1002, 0.7561]], "relaxed_in": "r²SCAN", "starting_structure": "a measured one from the Crystallography Open Database"}, "ground_state": {"method": "r²SCAN", "program": "our DFT code", "energy_above_hull_meV_per_atom": 0, "magnetic_order": "ferrimagnetic", "kind_of_order_is_decided_in_this_method": false}, "notes_on_the_results": {"notes": ["Within 1.5 eV of the Fermi level the density of states, per eV and atom and averaged over about 0.1 eV, is highest (0.69) at +0.75 eV. It stays above half of that from +0.48 to +0.97 eV. Within 1.5 eV of the Fermi level it is lowest (0.000) at the upper end of that range.", "The remaining notes are on the crystal's structure and ground state.", "One compound that might be among its lowest competing phases, Bi₁₅Ru₁₆O₅₅ (from the Materials Project, space group Cm, with 172 atoms in its primitive cell), went uncalculated, so the energy above the hull may be too low.", "The magnetic order is undecided, since the lowest states are too close to rank with confidence.", "In its magnetic order, a distortion shifts atoms by up to 0.03 Å, which is averaged out in the structure that is given."]}, "run_times": {"this_property": ["Our DFT code, r²SCAN single point with density of states (68 atoms, 4×4×4 k-mesh, 7×7×7 k-mesh for the density of states, spin-polarised): 23 min on 16 vCPUs (AMD EPYC)."]}}